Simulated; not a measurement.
{"formula": "In", "space_group": "Fm-3m", "property": "surface energy and work function", "of": {"face": "(1 1 0)", "termination": "half a plane of In, with In at 1.67 Å beneath it as cut"}, "method": {"name": "r²SCAN on a slab", "program": "dft", "known_error": "In our r²SCAN tests, work functions were 0.2 eV too low on average and up to 0.7 (37 faces of 16 crystals), and five elements' mean surface energies within 21% of measurement; compounds' are untested."}, "notes": ["The surface stress is rough: in our test on one face of a metal, it went from 0.8 to 1.9 N/m with the mesh and the thickness.", "The cut leaves half of one plane on each side, and a face that ends in a whole plane can have very different values. The measurements needn't be of this ending.", "The cut breaks 38.1 In–In (3.34 Å) bonds per nm², for the two new faces together.", "The slab is bare and stoichiometric. A learned potential (PET-OMat) chose its cut and starting positions, from which r²SCAN relaxed it. A reconstruction may have been missed, and no other thickness was tried."], "caution": "Some of these results are doubtful; see the notes after them.", "values": {"surface_energy_J_per_m2": 0.39, "work_function_eV": 3.95, "tensile_surface_stress_averaged_over_directions_N_per_m": 0.3, "outer_atoms_move_out_from_slab_middle_A": {"In": -0.29}}, "measured": ["The measured work function is 4.12 eV, on a polycrystal, for the crystal whose published structure has space group I4/mmm (quoted by Tran et al., arXiv:1902.07811, 2019).", "A measured value depends on the face, and on how clean and flat the surface was.", "Measured on In (I4/mmm): mean surface energy 0.63 J/m² (generally measured just below the melting point).", "Measured on In (I4/mmm): mean surface energy 0.63 J/m² (generally measured just below melting point).", "Measured on In (phase not stated): mean surface energy 0.674 J/m² (high temperature, printed temperature unit doubtful).", "Measured on In (I4/mmm): work function 4.12 eV.", "Measured on In (tetragonal, I4/mmm): work function 4.12 eV."], "structure": {"cell": {"a": 4.717}, "sites": [["In", "4a", 0, 0, 0]], "relaxed_in": "r²SCAN", "starting_structure": "a calculated one from the Alexandria database", "slab": {"atoms": 18, "thickness_A": 15.0, "surface_cell": {"a": 3.34, "b": 9.43, "gamma": 90.0}}}, "ground_state": {"method": "r²SCAN", "program": "dft", "energy_above_hull_meV_per_atom": 0, "magnetic_order": "none"}, "notes_on_the_results": {"notes": ["The atoms of so soft a crystal can stay where the learned potential left them, with forces under the limit, so the outer atoms' moves are unsure.", "Another cut of this face gives 0.4 J/m².", "The remaining notes are on the crystal's structure and ground state.", "The crystal's relaxation began in space group C2/m with 2 atoms in the primitive cell, and ended within 0.03 Å of the higher symmetry of space group Fm-3m."]}, "run_times": {"this_property": ["The learned potential PET-OMat, first guess at the structure, which DFT may not use (1 atom): 9 s on 4 vCPUs (AMD EPYC).", "The learned potential PET-OMat, screening and relaxations of candidate slabs, 3 runs (at most 112 atoms): from 13 s (1 face) to 39 s (7 faces) on 16 vCPUs (AMD EPYC), summing to 79 s.", "r²SCAN relaxation in a fixed cell, 2 runs (121 k-points, cell with vacuum): 12 s (6 atoms, 6 steps) and 14 s (7 atoms, 3 steps) on 4 vCPUs (AMD EPYC).", "r²SCAN relaxation in a fixed cell, 2 runs (cell with vacuum): 10 s (9 atoms, 88 k-points, 4 steps) and 36 s (18 atoms, 44 k-points, 8 steps) on 16 vCPUs (AMD EPYC).", "r²SCAN single point, 6 runs: from 11 s (6 atoms, 289 k-points, cell with vacuum) to 33 s (9 atoms, 204 k-points, cell with vacuum) on 4 vCPUs (AMD EPYC), summing to 2.1 min.", "r²SCAN single point, 2 runs: 12 s (2 atoms, 3,978 k-points) and 26 s (18 atoms, 102 k-points, cell with vacuum) on 16 vCPUs (AMD EPYC).", "Together these used 54 vCPU-minutes.", "These runs were for 4 cuts of its faces together."]}}